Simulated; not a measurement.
{"formula": "Y3Ni4In2", "space_group": "C2/m", "property": "optical response and colour of a metal", "method": {"name": "r²SCAN", "program": "dft", "known_error": "In our tests on 21 metals, its reflectance near 633 nm missed the measured one by 4 percentage points in the median, but by 19 to 28 in copper, TiN and AuAl₂, and in an earlier test by 38 in VN."}, "notes": ["The spectrum is that of independent particles, without local fields or spin–orbit coupling. The free electrons' damping isn't calculated, but taken as 0.1 eV. The transitions between bands are smeared by 0.1 eV, and their lifetimes, which would smooth peaks and dips, are left out.", "A reflectance is a flat surface's at normal incidence, and the colour is that of its mirror reflection in daylight. They and ε are means over polarisations. The film is free-standing and has that mean ε, and the sunlight is AM1.5G. The sphere is far smaller than the wavelength, and a value for a range is a mean over photon energy.", "The lowest plasmon is taken as the first energy at which ε₁ rises through zero with an ε₂ under 2, or under 5 if that zero is sharp. The strongest peak of energy loss can lie far higher. Over 8 eV ε₁ often grazes zero, so the plasmon can be many eV wide, and another zero could have counted. Its energy hasn't been tested against measurement."], "structure": {"cell": {"a": 9.675, "b": 4.262, "c": 8.465, "beta": 95.04}, "sites": [["Y", "2a", 0, 0, 0], ["Y", "4i", 0.3701, 0, 0.6163], ["Ni", "4i", 0.0751, 0, 0.6207], ["Ni", "4i", 0.2733, 0, 0.9189], ["In", "4i", 0.3246, 0, 0.221]], "relaxed_in": "r²SCAN", "starting_structure": "a calculated one from the Open Quantum Materials Database"}, "values": {"unscreened_plasma_energy_of_free_electrons_eV": 3.45, "least_unscreened_plasma_energy_over_polarisations_eV": 2.56, "polarisation_of_plasmon_and_onset": "in the direction in which the crystal conducts best", "lowest_plasmon_eV": 12.89, "interband_onset_eV": null, "reflectance_percent": {"450 nm": 51, "550 nm": 54, "633 nm": 55, "650 nm": 55}, "permittivity_at_633_nm": {"ε1": -2.9, "ε2": 17}, "interband_ε2": {"0.5 eV": 96, "0.75 eV": 46, "1 eV": 28, "1.25 eV": 20, "1.5 eV": 19, "2 eV": 17, "3 eV": 11, "5 eV": 6.7}, "plasmonic_quality_−ε1/ε2_at_633_nm": 0.17, "colour_CIELAB": {"L*": 79, "a*": -1, "b*": 3, "C*": 3}, "sunlight_absorbed_by_an_opaque_piece_percent": 40, "daylight_through_a_10_nm_film_percent": 28, "width_of_hyperbolic_range_eV": 0.0, "absorption_of_a_small_sphere_in_water_um2_per_um3": {"400 to 700 nm": 20, "700 to 1350 nm": 6.4}, "mean_interband_ε2_from_800_to_2500_nm": 37}, "ground_state": {"method": "r²SCAN", "program": "dft", "energy_above_hull_meV_per_atom": 75, "magnetic_order": "none"}, "notes_on_the_results": {"notes": ["The free electrons' plasma energy is 3.45 eV (4.4 along b, 3.1 along c and 2.6 perpendicular to the bc plane). The plasmon is given for light polarised in the direction in which the crystal conducts best. That polarisation's ε₁ first rises through zero at 4.28 eV, but with an ε₂ of 5.6 that is too damped to count as a plasmon. The lowest zero that is sharp, or has little loss, is the plasmon at 12.89 eV.", "For light polarised in the direction in which the crystal conducts best, the ε₂ of the transitions between bands is already over 1 at 0.3 eV, the lowest energy that is looked at, so no onset is given. A clear window, in which it stays under 1 just above the plasmon, is looked for only where the plasmon lies under 5 eV.", "At 633 nm, depending on the polarisation, the reflectance runs from 52 to 57%, a contrast of 5 points.", "The absorption of a small sphere of it in water has no strong, clear peak between 0.5 and 5 eV, but rises to 68 μm² per μm³ by 5 eV. The sphere's plasmon needs ε₁ near −3.5 and a small ε₂.", "From 4.20 eV to 5.05 eV, ε₁ is negative for one polarisation and positive for another, and that is the widest of several such stretches. But to count as hyperbolic it has to be larger in size than ε₂ in both, and no such range is 0.05 eV wide. Within that stretch it comes nearest at 4.76 eV, where ε is −1.7 + 6.7i at 9° from a and 1.1 + 6.5i along b."]}, "run_times": {"this_property": ["r²SCAN single point with independent-particle optics (9 atoms, 360 k-points, 153 bands, k·p interpolation between the k-points): 3.4 min on 4 vCPUs (AMD EPYC)."]}}